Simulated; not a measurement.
{"formula": "TiW7", "space_group": "P4/mmm", "property": "phonon-limited electrical resistivity", "method": {"name": "Harmonic phonons and their coupling to the electrons by linear response in r²SCAN, without spin–orbit coupling, and then the Boltzmann equation, whose result our own script scales to the converged plasma energy", "program": "dft", "known_error": "In our tests it gave 0.35 to 1.6 times the measured resistivities of 37 compounds, and typically 0.85 times."}, "notes": ["Its metals are perfectly ordered here, and a real alloy of them may not be. The resistivity is the ordered model's. Scattering by disorder is left out, and can far outweigh the phonons', so the disordered alloy's may be many times higher.", "The mesh of phonons stands for a supercell 13 Å wide. The electrons' smearing of 0.4 eV, with which the phonons were calculated, can hide a weak charge-density wave. For the sums over the Fermi surface, the phonons and their coupling were interpolated onto a much denser mesh.", "The resistivity that is given without an axis is the inverse of the conductivity's mean over directions, the mean free path is a mean too, and the plasma energy a root mean square.", "Spin–orbit coupling is left out, which may matter with W.", "In our tests on 20 superconductors, λ in r²SCAN was typically 1.5 times the value inferred from experiment."], "caution": "Some of these results are doubtful; see the notes after them.", "structure": {"cell": {"a": 4.474, "c": 6.326}, "sites": [["Ti", "1a", 0, 0, 0], ["W", "1b", 0, 0, 0.5], ["W", "1c", 0.5, 0.5, 0], ["W", "1d", 0.5, 0.5, 0.5], ["W", "4i", 0, 0.5, 0.2507]], "relaxed_in": "r²SCAN", "starting_structure": "a calculated one from the Open Quantum Materials Database"}, "values": {"resistivity_300K_microohm_cm": 5.3, "resistivity_by_axis_300K_microohm_cm": {"a": 5.4, "c": 5.2}, "resistivity_rise_300K_percent_per_K": 0.38, "resistivity_77K_microohm_cm": 0.66, "resistivity_of_8nm_wire_along_best_of_three_axes_300K_microohm_cm": 20, "current_weighted_mean_free_path_300K_nm": 24, "drude_lifetime_300K_fs": 25, "electronic_thermal_conductivity_by_wiedemann_franz_300K_W_per_m_K": 140, "plasma_energy_eV": 6.1, "plasma_energy_by_axis_eV": {"a": 6.0, "c": 6.2}, "root_mean_square_fermi_speed_1e6_m_per_s": 0.81, "states_of_both_spins_at_fermi_level_per_eV_per_atom": 0.34, "electron_phonon_coupling_lambda": 0.17, "transport_electron_phonon_coupling": 0.18, "phonon_energy_below_which_half_of_the_transport_coupling_lies_meV": 21, "phonon_energy_below_which_half_of_the_resistivity_at_77K_lies_meV": 20}, "ground_state": {"method": "r²SCAN", "program": "dft", "energy_above_hull_meV_per_atom": 0, "magnetic_order": "none"}, "notes_on_the_results": {"notes": ["In μΩ cm, the resistivity is 1207 times the transport coupling, λ_tr, over the square of the plasma energy in eV, times 0.94 for how fully 300 K excites the phonons, and times 0.98 for the rest: the current favours the states that scatter least, and the bands change within kT of the Fermi level. The rise with temperature and the value at 77 K are by Ziman's formula, which at 77 K lay 10 to 80% above the full Boltzmann equation in our tests.", "The wire is a square one along a, the best of three directions at right angles, whose walls scatter every electron diffusely. Wires in other directions may differ: in our two tests on cubic metals, they gave up to 7% more in NiAl, and about twice as much in ReO₃.", "The mean free path isn't scaled to the converged plasma energy, and its convergence with the mesh for the Fermi surface wasn't checked. With an eighth of the points on the mesh for the Fermi surface, the resistivity comes out within 1%, and the wire's differs by 3%. The full mesh's density of states is within 3% of the converged one. The phonons' own mesh wasn't refined. At q = (0.5, 0, 0), q = (0.5, 0, 0.5), q = (0.5, 0.5, 0) and q = (0.5, 0.5, 0.5) in the reciprocal axes of the cell that is given, where a distortion would double the primitive cell, the phonons are merely interpolated, so an instability there could be missed."]}, "run_times": {"this_property": ["r²SCAN single point, 2 runs (8 atoms): 7 s (72 k-points) and 14 s (720 k-points) on 4 vCPUs (Intel Xeon).", "r²SCAN relaxation, 2 runs (8 atoms): 6 s (294 k-points, 4 steps) and 36 s (720 k-points, 6 steps) on 4 vCPUs.", "r²SCAN DFPT electron–phonon coupling with its ground state, Boltzmann resistivity and Eliashberg equations (8 atoms, 486 k-points, 18-point q-mesh, 9,216-point fine k- and q-mesh): 32 min on 60 vCPUs (AMD EPYC).", "Together these used 32 vCPU-hours."]}}